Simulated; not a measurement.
{"formula": "Zn2Te3O7(TeO3)", "space_group": "Pnma", "property": "effective masses", "method": {"name": "r²SCAN without spin–orbit coupling or phonons, as the bare bands' conductivity masses, averaged over each edge's carriers at 300 K", "program": "The DFT code and BoltzTraP2 26.3.1", "known_error": "We have no test on bands as narrow as its holes', whose masses depend strongly on the functional, and whose real carriers often hop as small polarons, while in our tests the electrons' masses of 12 semiconductors were 8% off HSE06's."}, "notes": ["A carrier's mass is the harmonic mean over directions.", "The distance to the next band is the least at one k-point, among the states within 0.1 eV of the edge.", "Spin–orbit coupling on its heavy atoms can change the masses markedly.", "Coordinates of k are in the reciprocal axes of the conventional cell.", "The remaining notes are on the crystal's structure and ground state.", "The gap in r²SCAN is typically 20 to 30% too narrow, by our tests."], "caution": "Some of these results are doubtful; see the notes after them.", "structure": {"cell": {"a": 9.077, "b": 12.122, "c": 8.551}, "sites": [["Zn", "8d", 0.0128, 0.1229, 0.0221], ["Te", "4c", 0.1083, 0.25, 0.703], ["Te", "4c", 0.3299, 0.25, 0.1773], ["Te", "8d", 0.1477, 0.5143, 0.3372], ["O", "4c", 0.1217, 0.25, 0.1633], ["O", "4c", 0.4742, 0.25, 0.6281], ["O", "8d", 0.0074, 0.628, 0.3979], ["O", "8d", 0.1173, 0.5127, 0.1194], ["O", "8d", 0.1533, 0.63, 0.8166], ["O", "8d", 0.1944, 0.1141, 0.8536]], "relaxed_in": "r²SCAN", "starting_structure": "a calculated one from the Materials Project"}, "values": {"electron_mass_mₑ": 1.6, "electron_masses_by_direction_mₑ": {"along b": 1.0, "along a": 1.3, "along c": 7.9}, "electron_density_of_states_mass_mₑ": 2.5, "effective_density_of_conduction_states_at_300_K_per_cm3": 9.9e+19, "conduction_bottom_at": "near k = (0, 0, 0.17)", "distance_to_the_next_conduction_band_eV": 0.0, "hole_mass_mₑ": 3.1, "hole_masses_by_direction_mₑ": {"along a": 1.6, "along b": 3.1, "along c": 28}, "hole_density_of_states_mass_mₑ": 4.6, "effective_density_of_valence_states_at_300_K_per_cm3": 2.5e+20, "valence_top_at": "near k = (0, 0, 0.17)", "distance_to_the_next_valence_band_eV": 0.0}, "ground_state": {"method": "r²SCAN", "program": "dft", "energy_above_hull_meV_per_atom": 17, "magnetic_order": "none"}, "notes_on_the_results": {"notes": ["With spin–orbit coupling the valence top is at Γ, so the holes' masses may differ from these."]}, "run_times": {"this_property": ["r²SCAN single point with band energies, 7 runs (64 atoms, 18 k-points): from 24 s (bands at 1 k-point) to 10 min (bands at 320 k-points) on 16 vCPUs (Intel Xeon), summing to 31 min.", "BoltzTraP2, band interpolation and Boltzmann transport (64 atoms, 14 bands, 418 irreducible k-points): 7 s on 4 vCPUs (AMD EPYC).", "Together these used 8.2 vCPU-hours."]}}